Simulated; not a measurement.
{"formula": "La3AuO6", "space_group": "P2/m", "property": "electronic permittivity and Born charges", "method": {"name": "HSE06 perturbation theory, with the ions held, on the structure from r²SCAN", "program": "dft", "known_error": "In our tests of HSE06 on 19 crystals without moments, the electronic permittivity was typically 2% from the measured one, and at worst 35% too low."}, "notes": ["The indices and the reflectance, at normal incidence, hold well below the gap and above the vibrations, and the polarisability is by Clausius and Mossotti's relation. A single permittivity is a mean over directions, and the single index and the reflectance follow from the mean electronic permittivity. The principal indices are listed lowest first, and the birefringence is their spread.", "Tensors have x along a and y in the plane of a and b, and a Born tensor is that of the atom at its site's listed position, with a row for each direction of the field. An element's sites are numbered in the structure's order.", "The structure's stability wasn't tested in HSE06.", "The values leave out spin–orbit coupling.", "The remaining notes are on the crystal's structure and ground state.", "In our tests on compounds of Rh, Ir, Pd, Pt or Au with oxygen or a halogen, the gap in r²SCAN was typically 30 to 50% narrower than HSE06's, which may itself be too wide."], "values": {"electronic_permittivity": 4.46, "refractive_index": 2.11, "principal_refractive_indices": [1.969, 2.146, 2.214], "birefringence": 0.246, "reflectance_below_the_gap": 0.128, "electronic_polarisability_Å3_per_formula_unit": 19.9, "electronic_permittivity_tensor": [[4.14, 0, -0.35], [0, 4.9, 0], [-0.35, 0, 4.34]], "born_charges_e": [{"site": "La1", "mean": 4.11, "tensor": [[4.46, 0, -0.43], [0, 3.59, 0], [-0.08, 0, 4.28]]}, {"site": "La2", "mean": 4.3, "tensor": [[3.95, 0, 0.09], [0, 4.85, 0], [0.05, 0, 4.09]]}, {"site": "Au", "mean": 1.83, "tensor": [[0.96, 0, -1.1], [0, 2.92, 0], [-1.22, 0, 1.6]]}, {"site": "O1", "mean": -2.75, "tensor": [[-2.42, 0, 0.18], [0, -2.83, 0], [-0.01, 0, -3.01]]}, {"site": "O2", "mean": -2.26, "tensor": [[-2.12, -0.37, 0.25], [-0.5, -2.64, 0.55], [0.3, 0.43, -2.01]]}]}, "structure": {"cell": {"a": 3.993, "b": 5.75, "c": 6.978, "beta": 104.17}, "sites": [["La", "1a", 0, 0, 0], ["La", "2n", 0.3859, 0.5, 0.726], ["Au", "1c", 0, 0, 0.5], ["O", "2j", 0.5, 0.2536, 0], ["O", "4o", 0.1378, 0.2494, 0.3335]], "relaxed_in": "r²SCAN", "starting_structure": "a calculated one, made by putting other elements into a structure from the Materials Project or the Crystallography Open Database and relaxing it with the learned potential PET-OMat"}, "ground_state": {"method": "r²SCAN", "program": "dft", "energy_above_hull_meV_per_atom": 0, "magnetic_order": "none"}, "notes_on_the_results": {"notes": ["The remaining notes are on the crystal's structure and ground state.", "The crystal's relaxation began in space group P-1 with 10 atoms in the primitive cell, and ended within 0.03 Å of the higher symmetry of space group P2/m."]}, "run_times": {"this_property": ["HSE06 single point (10 atoms, 36 k-points): 15 s on 16 vCPUs (Intel Xeon).", "HSE06 DFPT permittivity and Born charges with their ground state (10 atoms, 36 k-points, further k-points of its own for the field's response): 59 s on 16 vCPUs (AMD EPYC).", "Together these used 20 vCPU-minutes."]}}